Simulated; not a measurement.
{"series": "Cl atoms through openings in monolayer 1H-MoS₂", "what_changes": "the opening", "about": "These values are gathered from the members' own records, and the series may have further members that aren't given here. A pair of members is compared in the methods that have both. The methods disagree on it if two put it in opposite orders, each by more than any stated margin, and it's otherwise too close to tell if one is within that margin. Signs are counted likewise. A percentage is null where the mean size is within the margin. Agreement between methods doesn't show that they're right.", "quantities": [{"quantity": "the barrier for one neutral atom to pass through, from where it lands on the upper face (0 where it falls into the opening; a low one can hide a deep trap, as it leaves out the energy to get away), in eV", "methods_and_checks": ["Plane-wave PAW DFT in VASP 6.6.1, on a neutral, free-standing sheet. r²SCAN+rVV10 (in TaS₂ and NbS₂, rev-vdW-DF2) relaxed the minima and paths, which the learned potential PET-MAD-S 1.6 proposed, and the other functionals are single points at its structures. Energies are static, with no zero-point terms. This kind missed its only measured barrier: r²SCAN+rVV10 gives 4.2 eV for H through flat graphene, four times the 1.0 eV that one lab infers for it (Sun et al., arXiv:1912.09220), perhaps of another process. H's binding to graphene is within 3% of a value inferred from its lifetime on graphite, and Si's bond in graphene's vacancy within 4% of its imaged length. Six of seven observed sites or moments are right. The exception is H on h-BN, which is seen on B in a thin film, and here rests unbonded. Nothing is checked for the chalcogenides, or for a barrier at a defect. The search can miss a lower path or minimum. Two random cases that were searched again, harder and from another seed, gave the same within 1 meV, which is too few to say how often. The cell's size is still untested for atoms. The other functionals are at the main one's lattice constant, so part of their spread is strain. In graphene and h-BN, RPBE gains about 0.8 eV for each Å by which the sheet's bonds lengthen in all, which can be most of a low barrier, and rev-vdW-DF2 a third of that. "], "members": [{"member": "O in place of one S of the upper face", "note": "In r²SCAN+rVV10 the top lies 6.4 eV over the free atom, so a landed atom leaves the sheet more easily than it passes, unless leaving has as high a barrier, which wasn't calculated.", "r²SCAN+rVV10": 7.26, "HSE06+D3(BJ)": 6.79, "rev-vdW-DF2": 6.95, "RPBE+D3(0)": 7.46}, {"member": "no defect", "note": "In r²SCAN+rVV10 the top lies 7.1 eV over the free atom, so a landed atom leaves the sheet more easily than it passes, unless leaving has as high a barrier, which wasn't calculated.", "r²SCAN+rVV10": 7.9, "HSE06+D3(BJ)": 7.58, "rev-vdW-DF2": 7.58, "RPBE+D3(0)": 8.05}, {"member": "one S vacancy in the upper face", "note": "In r²SCAN+rVV10 the top lies 3.4 eV over the free atom, so a landed atom leaves the sheet more easily than it passes, unless leaving has as high a barrier, which wasn't calculated. At the top of the path the guest has pulled one of the sheet's atoms from its place.", "r²SCAN+rVV10": 6.65, "HSE06+D3(BJ)": 6.43, "rev-vdW-DF2": 6.46, "RPBE+D3(0)": 6.47}, {"member": "two S vacancies, one in each face and as close as they can be", "r²SCAN+rVV10": 3.31, "HSE06+D3(BJ)": 2.97, "rev-vdW-DF2": 3.27, "RPBE+D3(0)": 3.28}], "agreement": {"margin": 0.1, "all methods": {"on_each_member's_sign": {"agree": 4, "disagree": 0}, "on_each_pair's_order": {"agree": 6, "disagree": 0}}, "HSE06+D3(BJ) against r²SCAN+rVV10": {"on_each_member's_sign": {"agree": 4, "disagree": 0}, "on_each_pair's_order": {"agree": 6, "disagree": 0}, "mean_difference": -0.338, "mean_absolute_difference_as_percent_of_the_mean_size": 5.4, "mean_absolute_difference_in_changes_between_members_as_percent_of_their_mean_size": 5.4}, "rev-vdW-DF2 against r²SCAN+rVV10": {"on_each_member's_sign": {"agree": 4, "disagree": 0}, "on_each_pair's_order": {"agree": 6, "disagree": 0}, "mean_difference": -0.215, "mean_absolute_difference_as_percent_of_the_mean_size": 3.4, "mean_absolute_difference_in_changes_between_members_as_percent_of_their_mean_size": 6.7}, "RPBE+D3(0) against r²SCAN+rVV10": {"on_each_member's_sign": {"agree": 4, "disagree": 0}, "on_each_pair's_order": {"agree": 6, "disagree": 0}, "mean_difference": 0.035, "mean_absolute_difference_as_percent_of_the_mean_size": 2.2, "mean_absolute_difference_in_changes_between_members_as_percent_of_their_mean_size": 9.2}}}, {"quantity": "the atom's binding energy in the deepest minimum that was found at the opening with the sheet's atoms in their places, from the free atom (positive where it binds), in eV", "methods_and_checks": ["Plane-wave PAW DFT in VASP 6.6.1, on a neutral, free-standing sheet. r²SCAN+rVV10 (in TaS₂ and NbS₂, rev-vdW-DF2) relaxed the minima and paths, which the learned potential PET-MAD-S 1.6 proposed, and the other functionals are single points at its structures. Energies are static, with no zero-point terms. This kind missed its only measured barrier: r²SCAN+rVV10 gives 4.2 eV for H through flat graphene, four times the 1.0 eV that one lab infers for it (Sun et al., arXiv:1912.09220), perhaps of another process. H's binding to graphene is within 3% of a value inferred from its lifetime on graphite, and Si's bond in graphene's vacancy within 4% of its imaged length. Six of seven observed sites or moments are right. The exception is H on h-BN, which is seen on B in a thin film, and here rests unbonded. Nothing is checked for the chalcogenides, or for a barrier at a defect. The search can miss a lower path or minimum. Two random cases that were searched again, harder and from another seed, gave the same within 1 meV, which is too few to say how often. The cell's size is still untested for atoms. The other functionals are at the main one's lattice constant, so part of their spread is strain. In graphene and h-BN, RPBE gains about 0.8 eV for each Å by which the sheet's bonds lengthen in all, which can be most of a low barrier, and rev-vdW-DF2 a third of that. "], "members": [{"member": "O in place of one S of the upper face", "r²SCAN+rVV10": 0.83, "HSE06+D3(BJ)": 0.79, "rev-vdW-DF2": 0.99, "RPBE+D3(0)": 0.86}, {"member": "no defect", "r²SCAN+rVV10": 0.83, "HSE06+D3(BJ)": 0.8, "rev-vdW-DF2": 0.99, "RPBE+D3(0)": 0.86}, {"member": "one S vacancy in the upper face", "note": "At the top of the path the guest has pulled one of the sheet's atoms from its place.", "r²SCAN+rVV10": 3.24, "HSE06+D3(BJ)": 3.55, "rev-vdW-DF2": 3.17, "RPBE+D3(0)": 2.83}, {"member": "two S vacancies, one in each face and as close as they can be", "r²SCAN+rVV10": 3.75, "HSE06+D3(BJ)": 4.17, "rev-vdW-DF2": 3.67, "RPBE+D3(0)": 3.27}], "agreement": {"margin": 0.1, "all methods": {"on_each_member's_sign": {"agree": 4, "disagree": 0}, "on_each_pair's_order": {"agree": 5, "disagree": 0, "too_close_to_tell": 1}}, "HSE06+D3(BJ) against r²SCAN+rVV10": {"on_each_member's_sign": {"agree": 4, "disagree": 0}, "on_each_pair's_order": {"agree": 5, "disagree": 0, "too_close_to_tell": 1}, "mean_difference": 0.165, "mean_absolute_difference_as_percent_of_the_mean_size": 9.2, "mean_absolute_difference_in_changes_between_members_as_percent_of_their_mean_size": 15.4}, "rev-vdW-DF2 against r²SCAN+rVV10": {"on_each_member's_sign": {"agree": 4, "disagree": 0}, "on_each_pair's_order": {"agree": 5, "disagree": 0, "too_close_to_tell": 1}, "mean_difference": 0.0425, "mean_absolute_difference_as_percent_of_the_mean_size": 5.4, "mean_absolute_difference_in_changes_between_members_as_percent_of_their_mean_size": 8.5}, "RPBE+D3(0) against r²SCAN+rVV10": {"on_each_member's_sign": {"agree": 4, "disagree": 0}, "on_each_pair's_order": {"agree": 5, "disagree": 0, "too_close_to_tell": 1}, "mean_difference": -0.208, "mean_absolute_difference_as_percent_of_the_mean_size": 11.0, "mean_absolute_difference_in_changes_between_members_as_percent_of_their_mean_size": 17.6}}}]}